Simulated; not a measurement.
{"formula": "RbTlBeCl4", "space_group": "P2_1/m", "property": "electric field gradients and quadrupole couplings", "method": {"name": "r²SCAN+rVV10", "program": "dft", "known_error": "In our tests on 74 crystals, 83 quadrupole couplings of various elements lay typically 10% from the measured ones, and within 25% four times in five, though small ones can be far off."}, "notes": ["The gradients are for atoms at rest. Vzz is the tensor's principal value of largest size. A coupling is the size of eQVzz/h, for the isotope's tabulated quadrupole moment Q (Stone, IAEA, INDC(NDS)-0833, 2021). A site's number counts its element's sites in the structure's order.", "Spin–orbit coupling is left out, which can move the gradients at and beside Tl. In our tests it moved some heavy elements' by next to nothing, and Bi's in Bi₂Se₃ by over half.", "We haven't compared a gradient at Tl with measurement, so the known error doesn't cover it.", "The remaining notes are on the crystal's structure and ground state.", "Without spin–orbit coupling, the gap in r²SCAN+rVV10 of a halide of Tl or Pb is typically about 10% too narrow.", "With spin–orbit coupling a gap in r²SCAN+rVV10 is usually too narrow, so it needn't be nearer the real one than the gap without."], "structure": {"cell": {"a": 6.545, "b": 6.73, "c": 8.993, "beta": 109.06}, "sites": [["Rb", "2e", 0.2051, 0.25, 0.0296], ["Tl", "2e", 0.3192, 0.25, 0.5887], ["Be", "2e", 0.8256, 0.25, 0.2323], ["Cl", "2e", 0.6059, 0.25, 0.3463], ["Cl", "2e", 0.6806, 0.25, -0.008], ["Cl", "4f", -0.0197, 0.5083, 0.7069]], "relaxed_in": "r²SCAN+rVV10", "starting_structure": "a calculated one from the Alexandria database"}, "values": {"sites": {"Rb": {"Vzz_1e21_V_per_m2": -2.73, "asymmetry": 0.51, "isotope": "87Rb", "quadrupole_coupling_size_MHz": 8.81, "highest_NQR_line_MHz": 4.59}, "Tl": {"Vzz_1e21_V_per_m2": -1.85, "asymmetry": 0.67}, "Be": {"Vzz_1e21_V_per_m2": 0.047, "asymmetry": 0.53, "isotope": "9Be", "quadrupole_coupling_size_MHz": 0.06, "highest_NQR_line_MHz": 0.031}, "Cl1": {"Vzz_1e21_V_per_m2": 8.91, "asymmetry": 0.44, "Vzz_axis": "towards a neighbouring Be", "isotope": "35Cl", "quadrupole_coupling_size_MHz": 17.6, "highest_NQR_line_MHz": 9.08}, "Cl2": {"Vzz_1e21_V_per_m2": 8.41, "asymmetry": 0.0, "Vzz_axis": "towards a neighbouring Be", "isotope": "35Cl", "quadrupole_coupling_size_MHz": 16.6, "highest_NQR_line_MHz": 8.31}, "Cl3": {"Vzz_1e21_V_per_m2": 6.26, "asymmetry": 0.25, "Vzz_axis": "towards a neighbouring Be", "isotope": "35Cl", "quadrupole_coupling_size_MHz": 12.4, "highest_NQR_line_MHz": 6.25}}}, "ground_state": {"method": "r²SCAN+rVV10", "program": "dft", "energy_above_hull_meV_per_atom": 11, "magnetic_order": "none"}, "notes_on_the_results": {"notes": ["By Löwdin's projections, Cl1's p orbital along the axis of Vzz holds 1.69 electrons, and the two across it 1.88 each on average; Cl2's p orbital along the axis of Vzz holds 1.71 electrons, and the two across it 1.91 each on average; Cl3's p orbital along the axis of Vzz holds 1.72 electrons, and the two across it 1.86 each on average. These counts move charge from anions to cations, so they compare only between sites with like neighbours, and to about 0.03 electron. In our tests such counts followed large changes of a gradient, but not always those of about 10%."]}, "run_times": {"this_property": ["r²SCAN+rVV10 single point with electric field gradients (14 atoms, 96 k-points): 6 s on 16 vCPUs (AMD EPYC).", "r²SCAN+rVV10 single point (14 atoms, 96 k-points): 11 s on 16 vCPUs (AMD EPYC).", "Together these used 4.5 vCPU-minutes."]}}